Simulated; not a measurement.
{"fragment": "cyclo[CH2CH2CHCHCH]", "formula": "C5H7", "face": "TiSi(210)", "about": "Part of a network of reactions for the thermal atomic layer deposition of TiSi on itself. The slab was cut from the crystal at rev-vdW-DF2's lattice (a = 6.520, b = 3.632, c = 4.994 Å), and is 8.2 Å thick, with its lowest 56% of atoms held and Si outermost. In rev-vdW-DF2 it had the lowest surface energy of 38 endings of 9 low-index faces that aren't polar, each in its smallest cell, at chemical potentials midway between those of the film's equilibria with its two neighbouring solids. In rev-vdW-DF2's tests of this slab with Cl, CO and an adatom, a finer k-mesh than the energies' moved an energy of adsorption by up to 0.005 eV (0.3%), a wider cell (where the site was the same) by 0.006 eV (0.4%), and more held layers by 0.03 eV (1.6%), where the percentages are of those energies' mean size.", "method": "Plane-wave PAW DFT. rev-vdW-DF2 made the structures and vibrations, from starts that learned potentials proposed, and r²SCAN+rVV10, optB88-vdW and RPBE are single points on those structures. optB88-vdW is close kin to rev-vdW-DF2, so their agreement shows little, and RPBE has no dispersion, so it binds large fragments too weakly. A star marks what is adsorbed. Each fragment is alone in its cell on a clean face, where a film that grows is crowded and rough. Energies are electronic, with no zero-point energy unless they say so. The slab is Ti32Si32, with its lowest 36 atoms held, in a cell of 0.97 nm² by 25 Å, with a dipole correction. Its k-mesh is 2×2 shifted for structures and 3×3 shifted for energies, which are extrapolated from a Gaussian smearing of 0.2 eV. Each energy had a search for lower electronic states. rev-vdW-DF2's also tested for a magnet, and the other methods have spin only where it found one. Free molecules and solids were relaxed in rev-vdW-DF2 too, in cells and meshes of their own, and each method has one cutoff for them and the slab. Atoms count as bonded within 1.22 times the sum of their covalent radii plus 0.1 Å, and hollows of different stacking aren't told apart. Wavenumbers are with the slab held still, so by the reduced mass the stretch of a bond to one of its atoms is too low, by up to about half where that atom is much the lighter.", "search": "The learned potential PET-MAD relaxed 112 starts, which were made by docking it at random sites. It then tried 96 changes to the lowest. Another learned potential relaxed 144 more starts. DFT relaxed 5 of the proposed structures.", "known_errors": ["Against 9 binding energies of H, O and small molecules on Ru, Rh and Ir, derived from measurements, the mean absolute error was 0.33 eV (29% of the mean size) in rev-vdW-DF2, 0.49 (43%) in r²SCAN+rVV10, 0.33 (29%) in optB88-vdW and 0.29 (25%) in RPBE. In rev-vdW-DF2, all of them were too strong. RPBE's error is mostly that of NH₃ and two alkanes, which it binds too weakly or not at all. In rev-vdW-DF2, 7 differences between them of over 0.2 eV (0.61 on average) were 25% off, and 100% had the right sign. So rev-vdW-DF2 missed our pass mark (0.2 eV and 25%, with differences under 50% off and 85% right in sign). Trends between faces are barely tested. No measured case had a halogen, a precursor or a large ligand, or was on Mo or a compound.", "A random 75 early fragments were searched again, about three times as hard and from another seed. In rev-vdW-DF2 that found a state over 0.1 eV lower (3% of a mean formation energy) in 6 of them, by at most 0.8 eV. The larger ones among them had had about 50 to 65 starts on PET-MAD, where later ones have 112."], "first_starts_that_became_something_else_on_PET-MAD": {"[CH]1[CH]2[CH2][CH2][CH]12*": 2}, "formation_energy_eV": {"reaction": "5 CH4(g) → cyclo[CH2CH2CHCHCH]* + 6.5 H2(g)", "rev-vdW-DF2": 4.63, "r²SCAN+rVV10": 5.28, "optB88-vdW": 4.6, "RPBE": 6.22, "range": "1.62 eV, 31% of their mean size (0.68 eV without RPBE)", "signs": "agree"}, "in_rev-vdW-DF2": {"bonded": "C to 1 Ti; C to 1 Si", "bonds_to_the_slab_Å": {"C1–Ti(s)": [2.48], "C11–Si(s)": [2.02]}, "own_bonds_Å": {"C1–C3": 1.37, "C3–C5": 1.51, "C5–C8": 1.54, "C1–C11": 1.49, "C8–C11": 1.54}, "bader_charge_e": -0.6, "bader_charges_e": {"C1": -0.18, "C3": -0.12, "C5": 0.03, "C8": 0.04, "C11": -0.48}, "work_function_eV": {"clean": 4.59, "with_it": 3.94}, "d_band_centre_of_the_bonded_atoms_when_clean_eV": 0.99, "largest_move_of_a_slab_atom_Å": 0.15, "wavenumbers_cm-1": "67 76 104 122 216 243 362 501 642 689 758 814 841 885 892 939 982 1004 1022 1068 1113 1164 1212 1251 1258 1318 1408 1425 1500 2794 2920 2959 2975 2986 3068 3111", "poses_and_their_eV_above_it_on_the_structures_mesh": [["C to 1 Ti; C to 1 Si", 0.0], ["C to 1 Ti; C to 1 Si", 0.02], ["C to 1 Ti; C to 1 Si", 0.08], ["C to 1 Ti; C to 1 Si", 0.13]], "structure_Å": "C1 0.00 0.00 2.08; H2 1.09 -0.09 1.99; C3 -0.69 1.16 2.28; H4 -0.23 2.15 2.37; C5 -2.13 0.87 2.60; H6 -2.49 1.44 3.47; H7 -2.82 1.16 1.77; C8 -2.14 -0.66 2.84; H9 -1.94 -0.86 3.91; H10 -3.09 -1.13 2.57; C11 -0.93 -1.16 2.03; H12 -0.50 -2.11 2.38; Ti(s) 0.13 0.70 -0.30; Si(s) -1.49 -1.48 0.12"}, "run_times": ["a search for a fragment's poses with the learned potential PET-MAD (76 atoms): 603 s on 16 vCPUs (Intel Xeon).", "relaxations with a learned potential, and not DFT (76 atoms): 32 s on one shared H100.", "rev-vdW-DF2 relaxation of a slab, 6 runs (64 to 76 atoms): 52 to 313 s each on 16 vCPUs (AMD EPYC, Intel Xeon).", "rev-vdW-DF2 single point on a slab, with a search for lower electronic states, 3 runs (64 to 76 atoms): 60 to 227 s each on 16 vCPUs (AMD EPYC, Intel Xeon).", "r²SCAN+rVV10 single point on a slab, with a search for lower electronic states, 2 runs (64 to 76 atoms): 201 to 346 s each on 16 vCPUs (AMD EPYC, Intel Xeon).", "optB88-vdW single point on a slab, with a search for lower electronic states, 2 runs (64 to 76 atoms): 48 to 72 s each on 16 vCPUs (Intel Xeon).", "RPBE single point on a slab, with a search for lower electronic states, 2 runs (64 to 76 atoms): 32 to 103 s each on 16 vCPUs (Intel Xeon).", "rev-vdW-DF2 force constants of an adsorbate by finite differences in the DFT code, 2 runs (76 atoms): 715 to 1,356 s each on 16 vCPUs (Intel Xeon)."]}